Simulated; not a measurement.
{"formula": "CaPtGeO6", "space_group": "P-31c", "property": "electric field gradients and quadrupole couplings", "method": {"name": "r²SCAN", "program": "dft", "known_error": "In our tests on 74 crystals, none a known magnet or with a U, 83 quadrupole couplings lay typically 10% from the measured ones, but small ones can be far off, and in four salts with nearly degenerate d orbitals Fe's Mössbauer splittings were mostly 1.6 to 3 times too large."}, "notes": ["The gradients are for atoms at rest. Vzz is the tensor's principal value of largest size. A coupling is the size of eQVzz/h, for the isotope's tabulated quadrupole moment Q (Stone, IAEA, INDC(NDS)-0833, 2021).", "Spin–orbit coupling is left out, which can move the gradients at and beside Pt. In our tests it moved some heavy elements' by next to nothing, and Bi's in Bi₂Se₃ by over half.", "The gradients are those of the magnetic state, whose order, uneven filling of the orbitals or slight distortion can give a site a gradient or an asymmetry that the structure's symmetry forbids. Where it makes a site's atoms differ, the largest is given. An NQR line leaves out the hyperfine field of that order, which would split it.", "The remaining notes are on the crystal's structure and ground state.", "With spin–orbit coupling a gap in r²SCAN is usually too narrow, so it needn't be nearer the real one than the gap without.", "The magnetic orders were compared without spin–orbit coupling, which is strong on Pt, and can change which is lowest.", "r²SCAN can choose the wrong magnetic order, or give one to a crystal that really has none."], "caution": "The crystal's structure or ground state is in some doubt; see the notes after the results.", "values": {"sites": {"Ca": {"Vzz_1e21_V_per_m2": -2.24, "asymmetry": 0.0, "isotope": "43Ca", "quadrupole_coupling_size_MHz": 2.21, "highest_NQR_line_MHz": 0.473}, "Pt": {"Vzz_1e21_V_per_m2": null}, "Ge": {"Vzz_1e21_V_per_m2": 2.68, "asymmetry": 0.0, "isotope": "73Ge", "quadrupole_coupling_size_MHz": 12.7, "highest_NQR_line_MHz": 2.11}, "O": {"Vzz_1e21_V_per_m2": 8.53, "asymmetry": 0.41, "Vzz_axis": "at 64° to its shortest bond (to Ge)", "isotope": "17O", "quadrupole_coupling_size_MHz": 5.28, "highest_NQR_line_MHz": 1.54}}}, "structure": {"cell": {"a": 5.067, "c": 10.054}, "sites": [["Ca", "2b", 0, 0, 0], ["Pt", "2c", "1/3", "2/3", 0.25], ["Ge", "2d", "2/3", "1/3", 0.25], ["O", "12i", 0.0089, 0.3682, 0.6469]], "relaxed_in": "r²SCAN", "starting_structure": "a calculated one from the Alexandria database"}, "ground_state": {"method": "r²SCAN", "program": "dft", "energy_above_hull_meV_per_atom": 99, "magnetic_order": "antiferromagnetic"}, "notes_on_the_results": {"notes": ["In 10²¹ V/m², Vzz comes out as +2.92 (asymmetry 0.00) at Pt. That isn't given as a value, since it's what is left of large parts that cancel, on which our codes have disagreed.", "By Löwdin's projections, O's p orbital along the axis of Vzz holds 1.50 electrons, and the two across it 1.69 each on average. These counts move charge from anions to cations, so they compare only between sites with like neighbours, and to about 0.03 electron. In our tests an imbalance of under 0.2 electron followed the gradient poorly.", "The remaining notes are on the crystal's structure and ground state.", "Without a U, the gap in r²SCAN of a compound with moments on an open d shell can be several times too narrow.", "By the formula's charges, its Pt has four 5d electrons, and in an octahedron spin–orbit coupling usually leaves such an ion with no moment (J = 0). So the real crystal may well have no moments on Pt, and no order of them. In our tests K₂OsBr₆ and Ba₂YIrO₆ kept their moments even with the coupling, though both are really non-magnetic (Warzanowski et al., doi:10.1103/PhysRevB.108.125120, 2023; and Hammerath et al., arXiv:1707.06027, 2017)."]}, "run_times": {"this_property": ["r²SCAN single point with electric field gradients (18 atoms, 256 k-points, spin-polarised): 25 s on 16 vCPUs (AMD EPYC).", "r²SCAN single point (18 atoms, 256 k-points, spin-polarised): 31 s on 16 vCPUs (AMD EPYC).", "Together these used 15 vCPU-minutes."]}}